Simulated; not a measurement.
{"formula": "Al", "space_group": "Fm-3m", "property": "sound speeds, the Debye temperature, and rough estimates of the thermal conductivity", "method": {"name": "Christoffel's equation for sound, starting from the crystal as relaxed in r²SCAN+rVV10", "program": "dft", "run_in": "r²SCAN+rVV10", "by_quantity": ["Debye temperature, longitudinal speed of sound, transverse speed of sound: r²SCAN+rVV10, from the elastic constants"], "in_general": "The elastic constants, from strained cells in the ground state's own method, give the speeds and the Debye temperature. Cahill's model gives the conductivity of a glass, and Slack's formula a rough one for the crystal, with no scattering calculated and the anharmonicity guessed from Poisson's ratio. In our test on 51 measured crystals, with r²SCAN's elastic constants, Slack's was typically off by a factor of 2.6, either way. The ground state's own program gives the stresses. Our own scripts fit the elastic constants to them, and apply the published formulas."}, "structure": {"cell": {"a": 3.988}, "sites": [["Al", "4a", 0, 0, 0]], "relaxed_in": "r²SCAN+rVV10", "starting_structure": "a measured one from the Crystallography Open Database"}, "values": {"longitudinal_sound_speed_of_a_polycrystal_in_km/s": 7.37, "shear_sound_speed_of_a_polycrystal_in_km/s": 3.96, "Debye_mean_of_the_sound_speeds_in_km/s": 4.42, "highest_sound_speed_in_any_direction_in_km/s": 7.5, "lowest_sound_speed_in_any_direction_in_km/s": 3.7, "acoustic_impedance_of_a_polycrystal_in_MRayl": 20.8, "Debye_temperature_from_the_elastic_constants_in_K": 523, "least_lattice_thermal_conductivity_at_300_K_by_Cahill's_model_in_W/(m_K)": 1.1, "lattice_thermal_conductivity_at_300_K_by_Slack's_formula_in_W/(m_K)": null}, "notes_on_the_results": {"notes": ["Sound, from the elastic constants by the DFT code's r²SCAN+rVV10: in a polycrystal 7.37 km/s lengthwise and 3.96 in shear, from a bulk modulus of 94.5 GPa, a shear modulus of 44.3 GPa and a density of 2.83 g/cm³. Its acoustic impedance is 20.8 MRayl.", "The three waves' speeds in km/s are 7.19, 4.14 and 4.14 along a. Over all directions they range from 3.70 to 7.50.", "Debye temperature: 523 K, from a mean speed of 4.42 km/s, which is over the single crystal's directions and weights the slowest waves most.", "Cahill's model gives 1.10 W/(m K) at 300 K for the conductivity that its lattice would have as a glass, which is roughly the least that it could have.", "In r²SCAN+rVV10 it is a metal, whose electrons carry and scatter heat, so Slack's estimate is left out."]}, "run_times": {"this_calculation": ["r²SCAN+rVV10 relaxation in a fixed cell for the elastic constants, 2 runs (1 atom, 29×29×29 k-mesh, 1 step): 7 to 10 s each on 16 vCPUs."]}}